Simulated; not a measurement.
{"formula": "Ta6Mo", "space_group": "I4/mmm", "property": "plasma frequency and Fermi velocity", "method": {"name": "r²SCAN", "program": "The DFT code and BoltzTraP2 26.3.1", "known_error": "In our tests on 28 metals, its plasma frequencies missed the measured ones by 13% in the median and were mostly too high, most of all in the magnets Fe and FeSn, at 1.7 and 2.6 times the measured."}, "notes": ["BoltzTraP2 interpolated the bands from 1003 irreducible k-points. The sums over the Fermi surface are at 300 K, without spin–orbit coupling. The plasma frequency is Drude's, unscreened. All electrons are taken to have one mean free path λ, which isn't calculated. Correlations that make electrons heavier are left out."], "structure": {"cell": {"a": 3.267, "c": 23.147}, "sites": [["Ta", "4e", 0, 0, 0.1419], ["Ta", "4e", 0, 0, 0.286], ["Ta", "4e", 0, 0, 0.4324], ["Mo", "2a", 0, 0, 0]], "relaxed_in": "r²SCAN", "starting_structure": "a calculated one from the Alexandria database"}, "values": {"plasma_frequency_eV": 7.33, "rms_fermi_velocity_1e5_m_per_s": 5.74, "resistivity_times_mean_free_path_1e-16_ohm_m2": 5.59, "lowest_plasma_frequency_eV": 5.99, "highest_plasma_frequency_eV": 7.92, "resistivity_times_mean_free_path_along_best_axis_1e-16_ohm_m2": 4.74, "resistivity_times_mean_free_path_along_worst_axis_1e-16_ohm_m2": 8.76}, "ground_state": {"method": "r²SCAN", "program": "dft", "energy_above_hull_meV_per_atom": 16, "magnetic_order": "none"}, "notes_on_the_results": {"notes": ["The plasma frequency is 7.92 eV in the ab plane and 5.99 along c, with a root mean square of 7.33. On their own k-mesh, these sums have 1.10 states per eV and atom at the Fermi level.", "The resistivity times λ is 4.74 × 10⁻¹⁶ Ω m² in the ab plane and 8.76 along c, with a harmonic mean of 5.59.", "The remaining notes are on the crystal's structure and ground state.", "Another structure of this formula, one from Alexandria in space group C2/m, lies 8 meV per atom below the crystal."]}, "run_times": {"this_property": ["r²SCAN single point with band energies, 2 runs (7 atoms, 400 k-points): 13 s (bands at 72 k-points) and 18 s (bands at 157 k-points) on 4 vCPUs (Intel Xeon).", "r²SCAN single point with band energies, 5 runs (7 atoms, 400 k-points): from 8 s (bands at 320 k-points) to 19 s (bands at 1,003 k-points) on 16 vCPUs, summing to 70 s.", "BoltzTraP2, band interpolation and Boltzmann transport, 4 runs (7 atoms, 11 bands): from 10 s (157 irreducible k-points) to 16 s (1,003 irreducible k-points) on 4 vCPUs (AMD EPYC), summing to 48 s.", "Together these used 24 vCPU-minutes."]}}